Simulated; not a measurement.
{"formula": "Tl2RhNp3O12", "space_group": "P1", "property": "magnetic ordering temperature, exchange couplings and magnons", "method": {"name": "r²SCAN linear response, with a classical Monte Carlo", "program": "The DFT code and UppASD 6.0.2", "known_error": "On insulators it came within a fifth of the measured ordering temperature for 10 of 16 in our first test, but within a quarter for only 3 of 11 in a second, where it gave 0.5 to 5 times the measured one."}, "notes": ["These values belong to the calculated collinear order, which may well not be the real one, and another order would have others.", "The spins are turned slightly, with all the electrons free to relax, and the energy is mapped on E = −Σ J e·e over pairs of unit vectors, so a positive J favours parallel spins.", "The response is on a k-mesh of 48 points, with 372 empty bands and a smearing of 0.05 eV.", "The response leaves out the U with which the crystal was relaxed.", "The Curie–Weiss temperature is much rougher than an ordering temperature, and can have the wrong sign where couplings compete.", "With the same couplings, quantum spins S would have mean-field and Curie–Weiss temperatures (S + 1)/S times as large as these classical ones.", "An element's sites are numbered as they come in the structure.", "The remaining notes are on the crystal's structure and ground state.", "The ground state's moments on neptunium are the spins alone, without the orbital moments that spin–orbit coupling brings. The real moments on neptunium, and their order, may be quite different, or they may vanish.", "The magnetic orders were compared without spin–orbit coupling, which is strong on Rh, and can change which is lowest.", "r²SCAN+U can choose the wrong magnetic order, or give one to a crystal that really has none."], "caution": "Some of these results are doubtful; see the notes after them.", "values": {"curie_temperature_K": null}, "structure": {"cell": {"a": 7.493, "b": 7.495, "c": 7.503, "alpha": 63.16, "beta": 63.31, "gamma": 63.52}, "sites": [["Tl", "1a", 0, 0, 0], ["Tl", "1a", 0.3302, 0.3325, 0.193], ["Rh", "1a", 0.5309, 0.787, 0.6067], ["Np", "1a", 0.0314, 0.7862, 0.6045], ["Np", "1a", 0.5341, 0.2872, 0.6067], ["Np", "1a", 0.5341, 0.7838, 0.1063], ["O", "1a", 0.1927, 0.8478, 0.3017], ["O", "1a", 0.2283, 0.852, 0.6602], ["O", "1a", 0.2402, 0.4435, 0.664], ["O", "1a", 0.4543, 0.7435, 0.9125], ["O", "1a", 0.4743, 0.0915, 0.9456], ["O", "1a", 0.48, 0.0843, 0.5342], ["O", "1a", 0.5769, 0.4935, 0.6828], ["O", "1a", 0.5817, 0.4803, 0.269], ["O", "1a", 0.5968, 0.8375, 0.3016], ["O", "1a", 0.8275, 0.1291, 0.5494], ["O", "1a", 0.8312, 0.7313, 0.5491], ["O", "1a", 0.8721, 0.7344, 0.9045]], "relaxed_in": "r²SCAN+U (U = 1 eV on Np)", "starting_structure": "a calculated one from the Alexandria database"}, "ground_state": {"method": "r²SCAN+U", "program": "dft", "energy_above_hull_meV_per_atom": 96, "magnetic_order": "ferrimagnetic", "kind_of_order_is_decided_in_this_method": false}, "notes_on_the_results": {"notes": ["Because of the f moments of Np, none of the figures below is given as a value.", "In this calculation it is an insulator, with a gap of 0.21 eV. That is judged on a k-mesh, between whose points so narrow a gap may close. Its spins are Rh 1.00, Np1 1.05, Np3 1.04 and Np2 1.01 μB, with what they induce around them. The moments on O6 (0.16 μB) and O7 (0.20 μB) count as induced, and not as spins. Spin–orbit coupling is left out, and the functional describes the f moments of Np badly, so what follows may be far from the truth.", "The chief couplings in meV, each with the first atom's number of such neighbours and how their spins lie: Rh–Np2 −5.41 (1 at 3.74 Å, opposed), −2.10 (1 at 3.76 Å, opposed); Rh–Np1 +3.09 (1 at 3.75 Å, parallel), +1.43 (1 at 3.75 Å, parallel); Rh–Np3 −1.64 (2 at 3.75 Å, opposed); Np3–Np2 −2.36 (1 at 3.92 Å, parallel); Np1–Np3 −2.06 (2 at 3.94 Å, opposed); Np1–Np2 −1.92 (2 at 3.94 Å, opposed). They are chosen by strength, number and nearness, and the strongest left out is Np3–Np2 −1.99 (1 at 3.94 Å, parallel).", "All of one atom's couplings add up to: Rh +15.5, Np1 +12.3, Np3 +2.77, Np2 +6.93 meV. In such a sum each counts as positive where it favours this order. The model fades them out between 7 and 14 Å, and each sum is of the faded ones, though the chief couplings are given whole. In the model, parallel spins lie 9.4 meV per spin above this order, with the structure held.", "Cooled in UppASD, the model ends in a spiral or canted state, 0.04 meV per spin below this order. That gain is 0.8% of the cooled state's energy. In that state the Np3–Np2 pairs at 3.92 Å that are parallel in this order have a mean cosine of +0.66, and the Np3–Np2 pairs at 3.94 Å that are parallel in this order have a mean cosine of +0.37.", "In a classical Monte Carlo (UppASD) the cooled state orders at 16 K, against 43 K in mean field. That state isn't the collinear order that was calculated. The Curie–Weiss temperature is −36 K for these classical spins.", "In our tests this response put near neighbours' couplings up to about 4 meV too far in favour of the order that it started from. With couplings as weak as these, that can decide whether the order is stable, and raise its temperature and its magnons' energies and speeds.", "The remaining notes are on the crystal's structure and ground state.", "The crystal's relaxation began in space group R-3m with 18 atoms in the primitive cell, and didn't keep that symmetry.", "Against the structure on which the magnetic orders were first compared, the lowest one's relaxation shifts atoms by up to 0.97 Å.", "The magnetic order is in doubt, since the runs that ranked the orders may have filled the orbitals differently.", "The crystal has moments on Rh, which has no U, and in our tests on such compounds so narrow a gap in r²SCAN+U was typically a seventh of HSE06's."]}, "run_times": {"this_property": ["r²SCAN single point (36 atoms, 24 k-points, spin-polarised, light settings): 2.5 min on 16 vCPUs (Intel Xeon).", "r²SCAN single point with exchange couplings (36 atoms, 48 k-points, spin-polarised): 36 min on 32 vCPUs (Intel Xeon).", "UppASD, classical Heisenberg Monte Carlo temperature scan with the model's ground state (8 spins and 590 couplings per cell, supercells of some thousands of spins): 48 s on 16 vCPUs (AMD EPYC).", "Together these used 20 vCPU-hours."]}}